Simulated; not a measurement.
{"formula": "Sc2Cr2O7", "space_group": "C2/m", "property": "refractive index and optical absorption", "method": {"name": "r²SCAN+U by independent particles, moved to HSE06's gap, without excitons, local fields, phonons or spin–orbit coupling", "program": "dft", "known_error": "We have no test on magnets, and in our tests on 54 other crystals with direct gaps over 1.2 eV, it missed the refractive index measured below the gap by 3% on average."}, "notes": ["In a magnet one shift for all transitions is crude, and those within an ion's own shell, which colour many such crystals, are missing.", "The onsets share the error of HSE06's gap. In our tests on 44 magnetic insulators of 3d metals, HSE06 missed the measured gap, mostly an edge of absorption, by 0.7 eV on average, and was usually too wide.", "The remaining notes are on the crystal's structure and ground state.", "In our tests on oxides, the gap in r²SCAN with a U missed measured ones by 0.5 eV on average, and was about as often too wide as too narrow.", "r²SCAN+U can choose the wrong magnetic order, or give one to a crystal that really has none."], "structure": {"cell": {"a": 6.26, "b": 8.903, "c": 5.022, "beta": 100.47}, "sites": [["Sc", "4g", 0, 0.3115, 0], ["Cr", "4i", 0.2535, 0, 0.3944], ["O", "2c", 0, 0, 0.5], ["O", "4i", 0.4302, 0, 0.7264], ["O", "8j", 0.2291, 0.1686, 0.2021]], "relaxed_in": "r²SCAN+U (U = 1 eV on Cr)", "starting_structure": "a calculated one from the Alexandria database"}, "values": {"refractive_index_at_long_wavelengths": 2.08, "electronic_permittivity": 4.34, "refractive_index_at_589_nm": 2.16, "refractive_index_at_589_nm_by_polarisation": {"at 27° from c": 2.09, "at 12° from b": 2.13, "at 15° from a": 2.25}, "birefringence_at_long_wavelengths": 0.126, "birefringence_at_589_nm": 0.159, "abbe_number": 19, "onset_of_direct_absorption_at_1_per_μm_eV": 3.47, "onset_above_band_gap_eV": 0.03, "onset_of_direct_absorption_at_10_per_μm_eV": 3.56, "direct_absorption_at_589_nm_per_μm": 0, "efficiency_of_an_ideal_solar_cell_0.5_μm_thick_by_direct_absorption_percent": 1.4}, "ground_state": {"method": "r²SCAN+U", "program": "dft", "energy_above_hull_meV_per_atom": 71, "magnetic_order": "antiferromagnetic"}, "notes_on_the_results": {"notes": ["Every transition is moved up by 1.53 eV, which makes the least direct gap 3.46 eV, as in HSE06. That is also its band gap, to within 0.02 eV.", "The transition across r²SCAN+U's least direct gap is forbidden or nearly so: its Kane energy 2|p|²/m is under 0.01 eV. No transition at that point up to 3.0 eV higher has a mean Kane energy of 1 eV.", "The polarisations' onsets lie close together: their spread, from where one reaches 1 per μm to where all do, is 0.04 eV.", "Up to 10 eV, the mean ε₂, smoothed by 0.1 eV, has peaks of 2.0 at 3.8 eV, 4.1 at 5.4 eV, 6.1 at 6.7 eV and 5.5 at 9.1 eV."]}, "run_times": {"this_property": ["HSE06 single point with band energies (22 atoms, 30 k-points, bands at 9 k-points, spin-polarised): 45 s on 16 vCPUs (AMD EPYC).", "r²SCAN+U single point with independent-particle optics, 2 runs (22 atoms, 160 k-points, spin-polarised): 54 s (1 k-point for the optics, 71 empty bands) and 40 min (102 empty bands, k·p interpolation between the k-points) on 16 vCPUs (AMD EPYC).", "Together these used 11 vCPU-hours."]}}